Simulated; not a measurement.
{"formula": "CsHgSnS3", "space_group": "C2/m", "property": "point defect", "of": {"defect": "S vacancy", "site": ["S", "4i", 0.2333, 0, 0.1057]}, "method": {"name": "r²SCAN+rVV10 supercell at one k-point, searched from several starting structures in PBEsol, corrected for its size, and set against HSE06's band edges", "program": "VASP 6.6.1, with our DFT code for the band edges and the permittivity, and pydefect 0.10.1 for the correction", "known_error": "Seven anion vacancies' levels were 0.6 eV from measured ones on average; formation energies were 0.5 eV off for Schottky and Frenkel pairs, nearly all in halides, and a like calculation of neutral oxygen vacancies was 0.8 eV off."}, "notes": ["The remaining notes are on the crystal's structure and ground state.", "The gap in r²SCAN+rVV10 is typically 20 to 30% too narrow, by our tests."], "caution": "Some of these results are doubtful; see the notes after them.", "values": {"stable_charges": null, "transition_levels": null, "formation_energy_with_fermi_level_at_valence_band_top_eV": null, "formation_energy_with_fermi_level_in_mid_gap_eV": null}, "structure": {"cell": {"a": 12.041, "b": 7.959, "c": 8.883, "beta": 119.92}, "sites": [["Cs", "4i", 0.1884, 0, 0.692], ["Hg", "4g", 0, 0.2279, 0], ["Sn", "4i", 0.4508, 0, 0.3176], ["S", "4i", 0.2333, 0, 0.1057], ["S", "8j", 0.0625, 0.2511, 0.2973]], "relaxed_in": "r²SCAN+rVV10", "starting_structure": "a calculated one from the Alexandria database"}, "ground_state": {"method": "r²SCAN+rVV10", "program": "our DFT code", "energy_above_hull_meV_per_atom": 73, "magnetic_order": "none"}, "notes_on_the_results": {"notes": ["Charges from +2 to −2 were calculated, in a supercell of 48 atoms whose images lie 11.9 Å apart. There, at one mean-value k-point, away from Γ, VASP relaxed nine defect structures with PBEsol, and then, with r²SCAN+rVV10, the best at each charge that the defect held. A relaxation stops, often at its first step in the second functional, once it is predicted to gain under 4 meV more in the first or 8 meV in the second, and that gain is counted. One that runs out of steps may have up to 50 meV left. The size correction (after Kumagai and Oba) uses a static permittivity of 9.8 to 13.4 by axis. Of two sites it is on the one that is lowest at a charge of 0, by 0.36 eV in PBEsol. Its other charges were started only there, and on another site its levels may differ.", "The band edges are HSE06's, by our DFT code, 2.2 eV apart. Aligned by the mean electrostatic potential, HSE06's valence-band top lies 0.29 eV below r²SCAN+rVV10's, and its conduction-band bottom 0.20 eV above r²SCAN+rVV10's, whose gap is 1.70 eV with the supercell's settings. These values leave out spin–orbit coupling, which narrows the ground state's gap by 0.02 eV. Unless it is said below, a deep level stays put while those edges move, so its depth changes by that edge's shift.", "The defect's levels aren't settled, since at a charge of +2 the whole cell rearranged. Started from the same rearrangement, the perfect supercell gains nothing that matters in PBEsol, so the rearrangement is the defect's own, and reaches too far for this cell.", "The study goes on without counting those runs of the defect, so none of the numbers below is settled. That leaves no calculated state at a charge of +2, though one there may be stable. It may lie far lower, so any formation energy below may be far too high, and any charge beyond those that were calculated is a guess. As the Fermi level rises through the gap, the defect's charge goes from +1 to 0, then −2. (+1/0) lies 0.41 eV above the valence-band top and 1.78 eV below the conduction-band bottom. (0/−2) lies 1.82 eV above the valence-band top and 0.37 eV below the conduction-band bottom. It takes more than one electron at once (negative U), and there the charge −1 lies 0.16 eV higher.", "At a charge of 0, its nearest Sn (at first 2.34 Å away) moves about 0.35 Å inwards. At a charge of +1, with one unpaired electron and 34% of the atoms' spin on one Sn, its nearest Sn (at first 2.34 Å away) moves by under 0.05 Å on average. At a charge of −2, its nearest Sn (at first 2.34 Å away) moves about 0.25 Å inwards.", "Formation energy, not settled: 0.35 eV with the Fermi level in mid-gap (−0.06 eV at the valence-band top and −0.38 eV at the conduction-band bottom), under the conditions of growth that favour the defect most, with a chemical potential, counted from the element at 0 K, of −0.48 eV for S, in equilibrium with elemental Hg and solid HgS from the Materials Project. Under the conditions that favour it least, it costs 0.04 eV more. Where the energy is below zero, the defect would form until it had moved the Fermi level. These energies put the crystal 73 meV per atom above its competing phases of other formulas, so it is taken as level with them, which narrows the chemical potentials' range or fixes them.", "At a charge of −2 the defect can capture a hole from the valence-band top, which frees 1.66 eV. Its luminescence isn't settled, since its levels aren't, so these numbers are only for information. The atoms then move, by 7.7 amu^½ Å in mass-weighted distance, and give 0.51 eV to phonons, so the emission peaks at 1.15 eV. Of that relaxation, 0.13 eV is the correction for the cell's size, mostly for the ions' polarisation beyond it. The motion and its forces are only those within the cell. By the forces that set off that motion, the phonons' mean energy is 21 meV, and so the Huang–Rhys factor is 25. That makes the band 0.24 eV wide at half its height in the cold, and 0.39 eV at 300 K. The two states' parabolas cross 0.65 eV up, which is the classical barrier to capture without light. Any error in HSE06's gap passes into these energies. This capture is at the level (−1/−2), 1.66 eV above the valence-band top and 0.53 eV below the conduction-band bottom. That isn't among the levels above, since the state at a charge of −1 misses being stable by 0.16 eV where it comes nearest. In that state, with one unpaired electron and 77% of the atoms' spin on two Hg and four S, its nearest Sn (at first 2.34 Å away) moves about 0.35 Å inwards.", "At a charge of +2 and −1 at least one starting structure didn't settle, or rearranged the whole cell, and is left out.", "These further numbers aren't settled. A state at a charge of +2 isn't counted, since the whole cell rearranged. If it is counted, then by r²SCAN+rVV10's own states, at +2, +1, 0, −1 and −2, (+2/0) lies 0.45 eV above the valence-band top."]}, "run_times": {"this_property": ["Our DFT code, r²SCAN single point, 2 runs (12 atoms): 10 s (36 k-points) and 26 s (100 k-points) on 4 vCPUs (Intel Xeon).", "Our DFT code, r²SCAN single point with band energies (12 atoms, 36 k-points, bands at 72 k-points): 14 s on 16 vCPUs (Intel Xeon).", "Our DFT code, r²SCAN single point with band energies, 3 runs (12 atoms): from 17 s (48 k-points, bands at 4 k-points) to 25 s (36 k-points, bands at 30 k-points) on 4 vCPUs (Intel Xeon), summing to 62 s.", "Our DFT code, HSE06 single point with band energies (12 atoms, 36 k-points, bands at 2 k-points): 95 s on 16 vCPUs (Intel Xeon).", "Our DFT code, r²SCAN DFPT Γ-point phonons, permittivity and Born charges with their ground state (12 atoms, 45 k-points, further k-points of its own for the field's response): 56 s on 16 vCPUs (Intel Xeon).", "Our DFT code, r²SCAN DFPT Γ-point phonons with their ground state (12 atoms, 160 k-points): 62 s on 16 vCPUs (Intel Xeon).", "pydefect, finite-size charge corrections, 13 runs: 2 s each on 4 vCPUs (AMD EPYC), summing to 26 s.", "Its runs, timed or not, include those on the perfect crystal, and any on an element, but not those behind its hull of competing phases."]}}